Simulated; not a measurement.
{"formula": "Lu3Ga5O12", "space_group": "Ia-3d", "property": "doping limits", "method": {"name": "r²SCAN supercells of the charged native defects, at one k-point, corrected for their size, and set against HSE06's band edges", "program": "VASP 6.6.1, with our DFT code for the band edges and the permittivity, and pydefect 0.10.1 for the correction", "known_error": "Where two crystals' limits differed by 0.75 eV or more, the one with the lower value had reached the higher measured carrier density in 26 of 26 p-type pairs, mostly against three oxides, and 36 of 47 n-type ones, and in wide gaps the limits can be too hopeful by 0.7 eV or more."}, "notes": ["The limits are from vacancies of Lu, Ga and O; interstitial Lu, Ga and O; the antisites O on Lu, O on Ga, Lu on O, Ga on O and Ga on Lu. Net charges are in brackets, with any spin. With its electrons paired, each is taken at its usual charges, or, if it has none, at growing charges of both signs, up to one that is too great for it, and beyond 4 only as far as its ions' full charges lead. Unpaired electrons are tried where one of those states has a level for them. A listed state needn't be the defect's stable one anywhere in the gap, and at a high charge may include carriers that the host traps beside it. The supercell has 80 atoms, and its images lie 10.5 Å apart. There, at one mean-value k-point, away from Γ, VASP relaxed 86 defect structures with PBEsol, and then, with r²SCAN, each defect's best at each charge that it held. A relaxation stops, often at its first step in the second functional, once it is predicted to gain under 4 meV more in the first or 8 meV in the second, and that gain is counted. One that runs out of steps may have up to 50 meV left. The size correction (after Kumagai and Oba) uses a static permittivity of 13.2.", "A limit is the Fermi level at which the first of these native defects costs nothing, and says nothing of whether a dopant dissolves or is shallow.", "The remaining notes are on the crystal's structure and ground state.", "The gap in r²SCAN is typically 20 to 30% too narrow, by our tests."], "caution": "Some of these results are doubtful; see the notes after them.", "values": {"host_band_gap_eV": 5.2, "p_type_limit_above_valence_band_eV": 0.93, "n_type_limit_below_conduction_band_eV": 0.08, "growth_for_these_limits": "the best for each doping"}, "structure": {"cell": {"a": 12.172}, "sites": [["Lu", "24c", 0.125, 0, 0.25], ["Ga", "16a", 0, 0, 0], ["Ga", "24d", 0.375, 0, 0.25], ["O", "96h", 0.0266, 0.0569, 0.6505]], "relaxed_in": "r²SCAN", "starting_structure": "a calculated one from the Materials Project"}, "ground_state": {"method": "r²SCAN", "program": "our DFT code", "energy_above_hull_meV_per_atom": 0, "magnetic_order": "none"}, "notes_on_the_results": {"notes": ["Aligned by the mean electrostatic potential, HSE06's valence-band top lies 0.84 eV below r²SCAN's, and its conduction-band bottom 0.33 eV above r²SCAN's, whose gap is 4.04 eV with the supercell's settings. The chemical potentials are bounded by the crystal's competing phases, calculated in our DFT code with r²SCAN at 0 K, and by O₂ at 1000 K and 1 bar, with free energies from CODATA and the NIST-JANAF tables. Any lower form of its own formula is ignored.", "p-type limit: 0.93 eV, counted from the valence-band top into the gap. With the Fermi level there, the O vacancy (2+) costs nothing. This is in the growth that favours p-type doping most, with chemical potentials, counted from the elements at 0 K, of −8.00 eV for Lu, −3.72 eV for Ga and −1.10 eV for O, in equilibrium with O₂ gas at 1000 K and 1 bar and solid Lu₂O₃ from the Materials Project.", "In that growth, with the Fermi level at the valence-band top, the formation energies, in the order in which the donors would pin it, are −1.87 eV for the O vacancy (2+), −1.86 eV for interstitial Ga (3+), −2.96 eV for Ga on O (5+), −2.51 eV for Lu on O (5+), −0.76 eV for Ga on O (4+, spin 1/2), 0.03 eV for interstitial Lu (3+), 0.50 eV for Lu on O (4+, spin 1/2), 0.80 eV for Ga on O (3+), 0.82 eV for the O vacancy (+, spin 1/2), 2.18 eV for interstitial Ga (2+, spin 1/2), 3.41 eV for Lu on O (3+), 3.59 eV for O on Ga (2+, spin 1/2), 4.50 eV for Ga on O (2+, spin 1/2), 6.31 eV for O on Lu (2+, spin 3/2), 7.23 eV for Lu on O (2+, spin 1/2), 4.78 eV for O on Ga (+), 5.97 eV for interstitial Ga (+), 6.97 eV for O on Lu (+, spin 1), 8.06 eV for Ga on O (+) and 11.20 eV for Lu on O (+). Around the O vacancy (2+), its 2 nearest Ga (at first 1.84 to 1.99 Å away) move about 0.35 Å outwards.", "n-type limit: 0.08 eV, counted from the conduction-band bottom into the gap. With the Fermi level there, the Lu vacancy (3−) costs nothing. The mean of this limit and that from DD-RSH-CAM's edge is too near zero to tell whether n-type doping is hindered. This is in the growth that favours n-type doping most, with chemical potentials, counted from the elements at 0 K, of −4.28 eV for Lu, 0.00 eV for Ga and −3.58 eV for O, in equilibrium with elemental Ga and solid Lu₂O₃ from the Materials Project.", "In that growth, with the Fermi level at the conduction-band bottom, the formation energies, in the order in which the acceptors would pin it, are −0.24 eV for the Lu vacancy (3−), 0.00 eV for the Ga vacancy (3−), 1.99 eV for O on Lu (5−), 1.01 eV for Ga on Lu (2−), 3.74 eV for O on Ga (5−), 1.94 eV for interstitial O (2−), 4.56 eV for O on Lu (4−, spin 1/2), 4.98 eV for O on Ga (4−, spin 1/2), 2.89 eV for the Ga vacancy (2−, spin 1/2), 3.04 eV for the Lu vacancy (2−, spin 1/2), 5.21 eV for O on Lu (3−), 5.32 eV for O on Ga (3−), 1.79 eV for Ga on Lu (−, spin 1/2), 5.46 eV for Ga on O (3−), 5.48 eV for Ga on O (2−, spin 1/2), 7.11 eV for O on Ga (2−, spin 1/2), 7.55 eV for O on Lu (2−, spin 1/2), 3.97 eV for interstitial O (−, spin 1/2), 4.91 eV for Ga on O (−), 9.61 eV for O on Ga (−), 10.27 eV for Lu on O (−) and 10.39 eV for O on Lu (−). Where a defect costs more at a greater charge, by these energies it never takes that charge with the Fermi level in the gap. Around the Lu vacancy (3−), its 8 nearest O (at first 2.31 to 2.39 Å away) move about 0.2 Å outwards.", "HSE06 often falls short in a gap this wide. DD-RSH-CAM, a hybrid whose exact exchange follows the crystal's screening in r²SCAN, puts the band edges 6.7 eV apart, by our DFT code and without spin–orbit coupling. In oxides that is often 0.5 eV or more too wide. With its edges in place of HSE06's, the same defects would give a p-type limit of 2.02 eV and an n-type limit of 0.44 eV. In our tests on four oxides and nitrides, published n-type limits lay within about 0.2 eV of DD-RSH-CAM's, and three p-type ones between the two hybrids'.", "O on Lu (3+) and O on Ga (3+) are left out, since each doesn't hold that charge here, and takes electrons from the valence band or from distant atoms. Lu on O (3−) and Lu on O (2−) are left out, since each doesn't hold that charge here, and gives electrons to the conduction band or to distant atoms. Whether a defect holds a charge was tested only in PBEsol or r²SCAN, so a state that is left out might be held with the Fermi level between r²SCAN's band edge and HSE06's. The n-type limit lies beyond r²SCAN's own band edge, so such a state could pin the Fermi level sooner."]}, "run_times": {"this_property": ["Our DFT code, r²SCAN single point (80 atoms, 3×3×3 k-mesh): 17 s on 16 vCPUs (AMD EPYC).", "Our DFT code, HSE06 single point (80 atoms, 2×2×2 k-mesh): 3.9 min on 32 vCPUs (AMD EPYC).", "Our DFT code, r²SCAN single point with band energies (80 atoms, 3×3×3 k-mesh, bands at 4 k-points): 20 s on 16 vCPUs (AMD EPYC).", "Our DFT code, r²SCAN DFPT Γ-point phonons, permittivity and Born charges with their ground state (80 atoms, 3×3×3 k-mesh, further k-points of its own for the field's response): 8.7 min on 16 vCPUs (AMD EPYC).", "pydefect, finite-size charge corrections, 130 runs: 2 to 4 s each on 4 vCPUs, summing to 4.7 min.", "Our DFT code, r²SCAN DFPT permittivity and Born charges with their ground state (80 atoms, 3×3×3 k-mesh, further k-points of its own for the field's response): 3.5 min on 16 vCPUs (Intel Xeon).", "Our DFT code, RPA@r²SCAN dielectric matrix at one q-point with its ground state (80 atoms, 1 k-point, 3,761 empty bands, 100 eV screening cutoff): 7.8 min on 16 vCPUs (AMD EPYC).", "Our DFT code, DD-RSH-CAM single point (80 atoms, 2×2×2 k-mesh): 3.5 min on 32 vCPUs (AMD EPYC).", "Its runs, timed or not, include those on the perfect crystal, and any on an element, but not those behind its hull of competing phases."]}}